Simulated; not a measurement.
{"formula": "ZnTa2N4", "space_group": "Fd-3m", "property": "Seebeck coefficient against doping and temperature", "of": {"carriers": "electrons"}, "method": {"name": "Boltzmann equation at a constant relaxation time, on HSE06's bands with spin–orbit coupling, as our own script fitted them to its levels and r²SCAN's", "program": "The DFT code and BoltzTraP2 26.3.1", "known_error": "In our tests on 16 doped crystals with gaps under 1 eV in r²SCAN, it missed 66 measured coefficients by 20 μV/K in the median, and nine in ten by under 70."}, "notes": ["BoltzTraP2 interpolated the bands from 53 k-points that symmetry leaves distinct, and misses further points near the edges by about 1 meV.", "Each mass is that of one parabolic band with as many electrons and the same conductivity or Seebeck coefficient.", "While one sign of carrier conducts, the coefficient depends on how the relaxation time changes with energy, and not on its length. The second set of values has scattering in proportion to the density of states, which in doped crystals missed measurements by more, nearly always falling short, and sometimes had the wrong sign.", "The highest power factor is sought among the dopings of 10¹⁷ to 10²¹ per cm³ that give the coefficient the carriers' own sign, and leave the Fermi level within 0.5 eV of the gap.", "Doping only moves the Fermi level in the static crystal's bands, which is crude at 10²¹ per cm³. Phonon drag and polarons are left out, and whether the crystal can be so doped or so heated isn't calculated."], "caution": "Some of these results are doubtful; see the notes after them.", "values": {"net_doping_per_cm3": [1e+18, 1e+19, 1e+20, 1e+21], "seebeck_coefficient_microvolt_per_K": {"300 K": [-379, -191, -60, null], "600 K": [-472, -278, -113, null], "900 K": [-526, -334, -156, null]}, "seebeck_coefficient_with_scattering_by_density_of_states_microvolt_per_K": {"300 K": [-325, -144, -31, null], "600 K": [-416, -223, -66, null], "900 K": [-467, -273, -99, null]}, "conductivity_over_relaxation_time_1e18_per_ohm_m_s": {"300 K": [0.1, 1.0, 8.9, null], "600 K": [0.096, 0.94, 8.5, null], "900 K": [0.089, 0.88, 8.1, null]}, "undoped_seebeck_coefficient_microvolt_per_K": {"600 K": -453, "900 K": -320}, "undoped_seebeck_coefficient_with_scattering_by_density_of_states_microvolt_per_K": {"600 K": -820, "900 K": -598}, "undoped_conductivity_over_relaxation_time_1e18_per_ohm_m_s": {"600 K": 0.00012, "900 K": 0.0086}, "undoped_carriers_of_each_sign_per_cm3": {"600 K": 920000000000000.0, "900 K": 7.2e+16}, "fermi_level_above_the_conduction_band_bottom_eV": {"300 K": [-0.05, 0.02, 0.17, null], "600 K": [-0.15, -0.03, 0.16, null], "900 K": [-0.28, -0.1, 0.13, null]}, "conductivity_mass_in_electron_masses": {"300 K": [0.27, 0.28, 0.32, null], "600 K": [0.29, 0.3, 0.33, null], "900 K": [0.32, 0.32, 0.35, null]}, "seebeck_mass_in_electron_masses": {"300 K": [0.41, 0.41, 0.44, null], "600 K": [0.42, 0.43, 0.45, null], "900 K": [0.44, 0.44, 0.46, null]}, "highest_power_factor_over_relaxation_time_1e10_W_per_m_K2_s": {"300 K": 4.0, "600 K": 11, "900 K": 20}, "doping_at_that_power_factor_per_cm3": {"300 K": 2e+19, "600 K": 7e+19, "900 K": 1e+20}, "seebeck_coefficient_at_that_power_factor_microvolt_per_K": {"300 K": -132, "600 K": -136, "900 K": -134}, "gap_of_these_bands_eV": 1.1}, "structure": {"origin_choice": 2, "cell": {"a": 8.728}, "sites": [["Zn", "8a", 0.125, 0.125, 0.125], ["Ta", "16d", 0.5, 0.5, 0.5], ["N", "32e", 0.2609, 0.2609, 0.2609]], "relaxed_in": "r²SCAN", "starting_structure": "a calculated one from the Alexandria database"}, "ground_state": {"method": "r²SCAN", "program": "dft", "energy_above_hull_meV_per_atom": 30, "magnetic_order": "none"}, "notes_on_the_results": {"notes": ["The bands are r²SCAN's, corrected by a fit to HSE06's own levels at 34 k-points. Near the edges the fit misses a point that is left out of it by about 5 meV, on average.", "The bands have a gap of 1.10 eV, against a gap of 0.55 eV in r²SCAN with spin–orbit coupling.", "Within 0.3 eV of their bottom, the conduction bands have minima at Γ (one valley, shared by 2 bands).", "The undoped values hang on the gap, and the coefficient above all on the assumption that electrons and holes have the same relaxation time. At 600 and 900 K they hold only for a perfect crystal, since a real one's defects can outnumber so few carriers. At 600 K the coefficient can be tens of μV/K off, since the sums count no state over 18 kT from the Fermi level. At 300 K the gap is too wide for the sums to give them.", "A null Seebeck coefficient at one doping is where the Fermi level would lie over 0.5 eV beyond the gap, which wasn't calculated.", "The remaining notes are on the crystal's structure and ground state.", "At its size, the gap in r²SCAN is typically 20 to 40% too narrow, by our tests, and can be under half the real one."]}, "run_times": {"this_property": ["r²SCAN+SOC single point with band energies, 4 runs (14 atoms, 5×5×5 k-mesh): from 6 s (bands at 4 k-points) to 10 s (bands at 51 k-points) on 16 vCPUs (AMD EPYC), summing to 31 s.", "Gaussian-process model of a hybrid's correction to the bands, 3 runs: 1 to 2 s each on 4 vCPUs (AMD EPYC), summing to 5 s.", "HSE06+SOC single point with band energies, 2 runs (14 atoms, 3×3×3 k-mesh, light settings): 53 s (bands at 12 k-points) and 68 s (bands at 18 k-points) on 16 vCPUs (AMD EPYC).", "BoltzTraP2, band interpolation and Boltzmann transport (14 atoms, 8 bands, 53 irreducible k-points): 4 s on 4 vCPUs (AMD EPYC).", "BoltzTraP2, band interpolation and search for valleys (14 atoms, 8 bands, 53 irreducible k-points): 3 s on 4 vCPUs (AMD EPYC).", "Together these used 41 vCPU-minutes."]}}